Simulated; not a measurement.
{"formula": "Nd3Ag4Sn4", "space_group": "Immm", "property": "optical response and colour of a metal", "method": {"name": "r²SCAN", "program": "our DFT code", "known_error": "In our tests on 21 metals, its reflectance near 633 nm missed the measured one by 4 percentage points in the median, but by 19 to 28 in copper, TiN and AuAl₂, and in an earlier test by 38 in VN."}, "notes": ["The spectrum is that of independent particles, without local fields or spin–orbit coupling. The free electrons' damping isn't calculated, but taken as 0.1 eV. The transitions between bands are smeared by 0.1 eV, and their lifetimes, which would smooth peaks and dips, are left out.", "A reflectance is a flat surface's at normal incidence, and the colour is that of its mirror reflection in daylight. They and ε are means over polarisations. The film is free-standing and has that mean ε, and the sunlight is AM1.5G. The sphere is far smaller than the wavelength, and a value for a range is a mean over photon energy. The dip is the lowest clear local minimum from 390 to 750 nm, and its place is only rough.", "r²SCAN puts the filled d bands of Ag too high, so any transitions from them begin too low, in a true metal by some tenths of an eV. The 4f electrons of Nd are held in the core, so every transition from or to them is missing.", "The lowest plasmon is taken as the first energy at which ε₁ rises through zero with an ε₂ under 2, or under 5 if that zero is sharp. The strongest peak of energy loss can lie far higher. Over 8 eV ε₁ often grazes zero, so the plasmon can be many eV wide, and another zero could have counted. Its energy hasn't been tested against measurement.", "The remaining notes are on the crystal's structure and ground state.", "Nd is calculated as trivalent, with its 4f electrons held in the core, so their moment and levels are left out. Its PAW file is pslibrary's, regenerated with an added f projector that was set by agreement with VASP.", "The ground state's values with spin–orbit coupling are our DFT code's without it, plus the changes that VASP finds in r²SCAN, since our DFT code can't add it with our PAW files that hold 4f electrons in the core."], "values": {"unscreened_plasma_energy_of_free_electrons_eV": 2.89, "least_unscreened_plasma_energy_over_polarisations_eV": 2.14, "polarisation_of_plasmon_and_onset": "along a", "lowest_plasmon_eV": 12.48, "interband_onset_eV": null, "reflectance_percent": {"450 nm": 51, "550 nm": 48, "633 nm": 47, "650 nm": 47}, "permittivity_at_633_nm": {"ε1": 6.8, "ε2": 18}, "dip_in_reflectance": {"wavelength_nm": 630, "reflectance_percent": 47}, "interband_ε2": {"0.5 eV": 35, "0.75 eV": 20, "1 eV": 16, "1.25 eV": 18, "1.5 eV": 24, "2 eV": 18, "3 eV": 19, "5 eV": 6.7}, "colour_CIELAB": {"L*": 75, "a*": 0, "b*": -3, "C*": 3}, "sunlight_absorbed_by_an_opaque_piece_percent": 50, "daylight_through_a_10_nm_film_percent": 24, "width_of_hyperbolic_range_eV": 0.0, "absorption_of_a_small_sphere_in_water_um2_per_um3": {"400 to 700 nm": 12, "700 to 1350 nm": 4.9}, "mean_interband_ε2_from_800_to_2500_nm": 21}, "structure": {"cell": {"a": 4.666, "b": 7.386, "c": 15.527}, "sites": [["Nd", "2a", 0, 0, 0], ["Nd", "4j", 0.5, 0, 0.37], ["Ag", "8l", 0, 0.3058, 0.33], ["Sn", "4h", 0, 0.1939, 0.5], ["Sn", "4i", 0, 0, 0.2155]], "relaxed_in": "r²SCAN", "starting_structure": "a calculated one from the Materials Project"}, "ground_state": {"method": "r²SCAN", "program": "our DFT code", "energy_above_hull_meV_per_atom": 0, "magnetic_order_without_4f_moments": "none"}, "notes_on_the_results": {"notes": ["The free electrons' plasma energy is 2.89 eV (3.6 along a, 2.8 along b and 2.1 along c). The plasmon is given for light polarised along a, where the crystal conducts best. That polarisation's ε₁ first rises through zero at 0.91 eV, but with an ε₂ of 16 that is too damped to count as a plasmon. The lowest zero that is sharp, or has little loss, is the plasmon at 12.48 eV.", "Up to 8 eV, the mean ε₂ of the transitions between bands has a local peak of 25 at 1.5 eV. For light polarised along a, the ε₂ of the transitions between bands is already over 1 at 0.3 eV, the lowest energy that is looked at, so no onset is given. A clear window, in which it stays under 1 just above the plasmon, is looked for only where the plasmon lies under 5 eV.", "At 633 nm, depending on the polarisation, it reflects 45% along a, 47% along b and 49% along c, a contrast of 3 points by the unrounded values.", "The absorption of a small sphere of it in water has no strong, clear peak between 0.5 and 5 eV, but rises to 82 μm² per μm³ by 5 eV. The sphere's plasmon needs ε₁ near −3.5 and a small ε₂.", "From 0.31 eV to 0.91 eV, ε₁ is negative for one polarisation and positive for another, and that is the widest of several such stretches. But to count as hyperbolic it has to be larger in size than ε₂ in both, and no such range is 0.05 eV wide. Within that stretch it comes nearest at 0.71 eV, where ε is −12 + 24i along a, −8.3 + 29i along b and 11 + 22i along c."]}, "run_times": {"this_property": ["Our DFT code, r²SCAN single point with independent-particle optics (11 atoms, 240 k-points, 90 empty bands): 55 min on 4 vCPUs (AMD EPYC)."]}}